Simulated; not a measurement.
{"formula": "BaCuGa", "space_group": "P2_13", "property": "Bader charges", "method": {"name": "r²SCAN, with Bader's analysis of the density", "program": "our DFT code", "known_error": "In our tests on over 100 crystals, our DFT code's and VASP's mean charges of an element differed by 0.01 e in the median, and by about 0.3 e at most, in perchlorates, where our DFT code's match a calculation with all the electrons."}, "notes": ["A Bader charge is not an oxidation state: in a salt it's usually smaller, and in an alloy it also counts how the atoms share the space.", "Our own script averages the atoms' charges, and gives any maximum of the density on a bond between two like atoms of a non-metal or metalloid to those atoms.", "Electrons between the atoms, as in an electride, count as an atom's unless the density has a maximum there."], "values": {"mean_charges_e": {"Ba": 1.16, "Cu": -0.69, "Ga": -0.48}, "mean_basin_volumes_Å3": {"Ba": 29.1, "Cu": 22.2, "Ga": 25.6}}, "structure": {"cell": {"a": 6.752}, "sites": [["Ba", "4a", 0.1063, 0.1063, 0.1063], ["Cu", "4a", 0.8413, 0.8413, 0.8413], ["Ga", "4a", 0.4045, 0.4045, 0.4045]], "relaxed_in": "r²SCAN", "starting_structure": "a calculated one from the Alexandria database"}, "ground_state": {"method": "r²SCAN", "program": "our DFT code", "energy_above_hull_meV_per_atom": 0, "magnetic_order": "none"}, "run_times": {"this_property": ["Our DFT code, r²SCAN single point with Bader charges (12 atoms, 432 k-points): 55 s on 4 vCPUs (AMD EPYC)."]}}